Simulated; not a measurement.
{"formula": "Ba2SmInSe5", "space_group": "Cmc2_1", "property": "piezoelectric response", "method": {"name": "r²SCAN+rVV10, from the Berry phases and stresses of strained cells, the Born charges and the vibrations at Γ, at 0 K, with the response to a field in r²SCAN", "program": "our DFT code", "known_error": "In our tests of r²SCAN on three crystals like wurtzite, d₃₃ was 2 to 20% from the measured one, and a soft crystal's coefficients, or those whose electrons' and atoms' parts largely cancel, can be much further off; none of those tests used our PAW files with 4f in the core."}, "notes": ["The coefficients are the independent ones of one domain, in Voigt's notation, with x along a and y in the plane of a and b. e is for a held strain, and d for a free crystal. Both change sign in the inverted crystal.", "The remaining notes are on the crystal's structure and ground state.", "Sm is calculated as trivalent, with its 4f electrons held in the core, so their moment and levels are left out. Its PAW file is pslibrary's, regenerated with an added f projector that was set by agreement with VASP.", "Sm's empty 4f level may really lie below the conduction band, and narrow the gap.", "The gap in r²SCAN+rVV10 is typically 20 to 30% too narrow, by our tests."], "structure": {"cell": {"a": 4.302, "b": 18.905, "c": 13.325}, "sites": [["Ba", "4a", 0, 0.1164, 0], ["Ba", "4a", 0, 0.1312, 0.3675], ["Sm", "4a", 0, 0.211, 0.6646], ["In", "4a", 0, 0.4486, 0.2449], ["Se", "4a", 0, 0.0481, 0.6322], ["Se", "4a", 0, 0.2909, 0.021], ["Se", "4a", 0, 0.3143, 0.3158], ["Se", "4a", 0, 0.3588, 0.6813], ["Se", "4a", 0, 0.4948, 0.9166]], "relaxed_in": "r²SCAN+rVV10", "starting_structure": "a measured one from the Crystallography Open Database"}, "values": {"largest_longitudinal_e_C_per_m2": 0.21, "largest_longitudinal_d_pC_per_N": 4.9, "largest_shear_d_pC_per_N": 9.1, "size_of_hydrostatic_d_pC_per_N": 3.1, "largest_longitudinal_g_mV_m_per_N": 41.3, "largest_thickness_coupling_k2_percent": 0.6, "largest_shear_thickness_coupling_k2_percent": 1.0, "largest_clamped_film_e31f_C_per_m2": 0.27, "largest_harvesting_figure_GPa": 0.63, "e_C_per_m2": {"e15": 0.04, "e24": 0.14, "e31": 0.0, "e32": 0.26, "e33": -0.01}, "d_pC_per_N": {"d15": 1.3, "d24": 7.2, "d31": -0.8, "d32": 6.8, "d33": -2.9}, "elastic_constants_GPa": {"C11": 88.9, "C12": 24.1, "C13": 32.4, "C22": 53.3, "C23": 28.0, "C33": 59.2, "C44": 19.6, "C55": 34.2, "C66": 25.3}}, "ground_state": {"method": "r²SCAN+rVV10", "program": "our DFT code", "energy_above_hull_meV_per_atom": 0, "magnetic_order_without_4f_moments": "none"}, "notes_on_the_results": {"notes": ["The longitudinal e is largest in size along (x, y, z) = (0.00, 0.82, 0.57), at +0.21 C/m². Of that, −0.13 comes from the electrons with the atoms held, and +0.34 from the atoms' shifts.", "A plate's most nearly longitudinal thickness vibration has a coupling k² of up to 0.6%, with the plate's normal along (x, y, z) = (0.00, 0.84, 0.55). Along it, the static permittivity with the cell held is 13.3, and the stiffness against stretching is 60 GPa. A shear thickness vibration's k² is up to 1.0%, with the normal along (x, y, z) = (0.00, 0.53, 0.85). Its motion is along (x, y, z) = (0.00, 0.84, −0.55), with an e of 0.13 C/m² in size and a stiffness at zero field of 15.2 GPa. The static permittivity along that normal is 13.0.", "In a film that its substrate holds in the plane, the transverse coefficient e₃₁,f, which is the charge on its faces for a stretch in the plane, is up to 0.27 C/m² in size, with the film's normal along c. With that normal, e₃₁,f is +0.27 C/m² for a stretch along (x, y, z) = (0.00, 1.00, 0.00), against 0.00 for one across that. Of the +0.27, −0.04 comes from the electrons with the atoms held, and +0.31 from the atoms' shifts, to which the vibration at 69 cm⁻¹ (42% Ba, 25% Se, 17% In and 17% Sm, by kinetic energy) gives +0.18. The harvesting figure e₃₁,f²/ε is up to 0.63 GPa, with the normal along c, where the film's relative permittivity is 12.7.", "In size, the largest longitudinal d is 4.9 pC/N, along (x, y, z) = (0.00, 0.85, 0.53). The largest voltage coefficient g of a plate with electrodes on its faces, which is d over the free crystal's permittivity, both along its normal, is 41.3 mV m/N, along (x, y, z) = (0.00, 0.85, 0.53). The largest shear coefficient of any cut is 9.1 pC/N in size, with the field along (x, y, z) = (0.00, 0.51, 0.86), and the shear in a plane that contains the field. The hydrostatic coefficient, which is the polarisation that an equal pressure on all sides gives, is 3.1 pC/N in size. For a field along the polar axis, in whichever sense gives the larger result, the least of the three principal strain coefficients is −2.9 pC/N."]}, "run_times": {"this_property": ["Our DFT code, r²SCAN+rVV10 finite-difference Γ-point phonons with their ground state (18 atoms, 40 k-points): 15 min on 16 vCPUs (AMD EPYC).", "Our DFT code, r²SCAN DFPT permittivity and Born charges with their ground state, 2 runs (18 atoms): 11 min (40 k-points, 80-point k-mesh for the field's response in a reduced basis) and 20 min (120 k-points, 576-point k-mesh for the field's response in a reduced basis) on 16 vCPUs.", "Our DFT code, r²SCAN+rVV10 single point with Berry-phase polarisation, 7 runs (18 atoms, 192 k-points): 38 s to 1.8 min each on 16 vCPUs, summing to 9.2 min.", "Together these used 15 vCPU-hours."]}}